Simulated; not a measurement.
{"formula": "BaCu2Si", "space_group": "Pmmn", "property": "optical response and colour of a metal", "method": {"name": "r²SCAN", "program": "dft", "known_error": "In our tests on 21 metals, its reflectance near 633 nm missed the measured one by 4 percentage points in the median, but by 19 to 28 in copper, TiN and AuAl₂, and in an earlier test by 38 in VN."}, "notes": ["The spectrum is that of independent particles, without local fields or spin–orbit coupling. The free electrons' damping isn't calculated, but taken as 0.1 eV. The transitions between bands are smeared by 0.1 eV, and their lifetimes, which would smooth peaks and dips, are left out.", "A reflectance is a flat surface's at normal incidence, and the colour is that of its mirror reflection in daylight. They and ε are means over polarisations. The film is free-standing and has that mean ε, and the sunlight is AM1.5G. The sphere is far smaller than the wavelength, and a value for a range is a mean over photon energy. The dip is the lowest clear local minimum from 390 to 750 nm, and its place is only rough.", "r²SCAN puts the filled d bands of Cu too high, so any transitions from them begin too low, in a true metal by some tenths of an eV.", "The lowest plasmon is taken as the first energy at which ε₁ rises through zero with an ε₂ under 2, or under 5 if that zero is sharp. The strongest peak of energy loss can lie far higher. Over 8 eV ε₁ often grazes zero, so the plasmon can be many eV wide, and another zero could have counted. Its energy hasn't been tested against measurement."], "structure": {"origin_choice": 2, "cell": {"a": 4.203, "b": 6.619, "c": 6.073}, "sites": [["Ba", "2a", 0.25, 0.25, 0.099], ["Cu", "4e", 0.25, 0.0624, 0.5737], ["Si", "2b", 0.25, 0.75, 0.3583]], "relaxed_in": "r²SCAN", "starting_structure": "a calculated one from the Alexandria database"}, "values": {"unscreened_plasma_energy_of_free_electrons_eV": 3.29, "least_unscreened_plasma_energy_over_polarisations_eV": 1.87, "polarisation_of_plasmon_and_onset": "along a", "lowest_plasmon_eV": 11.01, "interband_onset_eV": null, "reflectance_percent": {"450 nm": 40, "550 nm": 52, "633 nm": 54, "650 nm": 54}, "permittivity_at_633_nm": {"ε1": -1.3, "ε2": 14}, "dip_in_reflectance": {"wavelength_nm": 400, "reflectance_percent": 37}, "interband_ε2": {"0.5 eV": 24, "0.75 eV": 27, "1 eV": 27, "1.25 eV": 19, "1.5 eV": 19, "2 eV": 14, "3 eV": 8.5, "5 eV": 5.8}, "plasmonic_quality_−ε1/ε2_at_633_nm": 0.09, "colour_CIELAB": {"L*": 77, "a*": 0, "b*": 11, "C*": 11}, "sunlight_absorbed_by_an_opaque_piece_percent": 48, "daylight_through_a_10_nm_film_percent": 36, "width_of_hyperbolic_range_eV": 0.0, "absorption_of_a_small_sphere_in_water_um2_per_um3": {"400 to 700 nm": 22, "700 to 1350 nm": 5.5}, "mean_interband_ε2_from_800_to_2500_nm": 23}, "ground_state": {"method": "r²SCAN", "program": "dft", "energy_above_hull_meV_per_atom": 6, "magnetic_order": "none"}, "notes_on_the_results": {"notes": ["The free electrons' plasma energy is 3.29 eV (4.3 along a, 3.3 along b and 1.9 along c). The plasmon is given for light polarised along a, where the crystal conducts best. That polarisation's ε₁ first rises through zero at 2.43 eV, but with an ε₂ of 7.2 that is too damped to count as a plasmon. The lowest zero that is sharp, or has little loss, is the plasmon at 11.01 eV.", "For light polarised along a, the ε₂ of the transitions between bands is already over 1 at 0.3 eV, the lowest energy that is looked at, so no onset is given. A clear window, in which it stays under 1 just above the plasmon, is looked for only where the plasmon lies under 5 eV.", "At 633 nm, by axis, ε is −4.3 + 13i along a, −11 + 16i along b and 11 + 14i along c. Depending on the polarisation, it reflects 54% along a, 66% along b and 42% along c, a contrast of 24 points.", "The absorption of a small sphere of it in water has no strong, clear peak between 0.5 and 5 eV, but rises to 86 μm² per μm³ by 5 eV. The sphere's plasmon needs ε₁ near −3.5 and a small ε₂.", "From 0.39 eV to 2.90 eV, ε₁ is negative for one polarisation and positive for another, and that is the widest of several such stretches. But to count as hyperbolic it has to be larger in size than ε₂ in both, and no such range is 0.05 eV wide. Within that stretch it comes nearest at 0.50 eV, where ε is −44 + 43i along a, −4.6 + 46i along b and 9.6 + 9.2i along c.", "The remaining notes are on the crystal's structure and ground state.", "The crystal lies 6 meV per atom above another structure of this formula, one from Alexandria in space group P6_3/mmc."]}, "run_times": {"this_property": ["r²SCAN single point with independent-particle optics (8 atoms, 350 k-points, 175-point k-mesh for the optics, 112 bands, k·p interpolation between the k-points): 2.1 min on 4 vCPUs (Intel Xeon)."]}}